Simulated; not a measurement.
{"fragment": "SiCl2CH2CHCH2", "formula": "SiC3H5Cl2", "face": "CoSi₂(111)", "about": "Part of a network of reactions for the thermal atomic layer deposition of CoSi2 on itself. The slab was cut from the crystal at rev-vdW-DF2's lattice (a = 5.349 Å), and is 10.7 Å thick, with its lowest 50% of atoms held and Si outermost. In rev-vdW-DF2 it had the lowest surface energy of 18 endings of 9 low-index faces that aren't polar, each in its smallest cell, at chemical potentials midway between those of the film's equilibria with its two neighbouring solids. In rev-vdW-DF2's tests of this slab with Cl, CO and an adatom, a finer k-mesh than the energies' moved an energy of adsorption by up to 0.02 eV (1.6%), a wider cell (where the site was the same) by 0.01 eV (1.2%), and more held layers by 0.09 eV (7.5%), where the percentages are of those energies' mean size.", "method": "Plane-wave PAW DFT. rev-vdW-DF2 made the structures and vibrations, from starts that learned potentials proposed, and r²SCAN+rVV10, optB88-vdW and RPBE are single points on those structures. optB88-vdW is close kin to rev-vdW-DF2, so their agreement shows little, and RPBE has no dispersion, so it binds large fragments too weakly. A star marks what is adsorbed. Each fragment is alone in its cell on a clean face, where a film that grows is crowded and rough. Energies are electronic, with no zero-point energy unless they say so. The slab is Co36Si72, with its lowest 54 atoms held, in a cell of 1.12 nm² by 27.5 Å, with a dipole correction. Its k-mesh is 2×2 shifted for structures and 3×3 shifted for energies, which are extrapolated from a Gaussian smearing of 0.2 eV. Each energy had a search for lower electronic states. rev-vdW-DF2's also tested for a magnet, and the other methods have spin only where it found one. Free molecules and solids were relaxed in rev-vdW-DF2 too, in cells and meshes of their own, and each method has one cutoff for them and the slab. Atoms count as bonded within 1.22 times the sum of their covalent radii plus 0.1 Å, and hollows of different stacking aren't told apart. Wavenumbers are with the slab held still, so by the reduced mass the stretch of a bond to one of its atoms is too low, by up to about half where that atom is much the lighter.", "search": "The learned potential PET-MAD relaxed 64 starts, which were made by docking it at random sites. It then tried 32 changes to the lowest. Another learned potential relaxed 96 more starts. DFT relaxed 5 of the proposed structures.", "known_errors": ["Against 9 binding energies of H, O and small molecules on Ru, Rh and Ir, derived from measurements, the mean absolute error was 0.33 eV (29% of the mean size) in rev-vdW-DF2, 0.49 (43%) in r²SCAN+rVV10, 0.33 (29%) in optB88-vdW and 0.29 (25%) in RPBE. In rev-vdW-DF2, all of them were too strong. RPBE's error is mostly that of NH₃ and two alkanes, which it binds too weakly or not at all. In rev-vdW-DF2, 7 differences between them of over 0.2 eV (0.61 on average) were 25% off, and 100% had the right sign. So rev-vdW-DF2 missed our pass mark (0.2 eV and 25%, with differences under 50% off and 85% right in sign). Trends between faces are barely tested. No measured case had a halogen, a precursor or a large ligand, or was on Mo or a compound.", "A random 75 early fragments were searched again, about three times as hard and from another seed. In rev-vdW-DF2 that found a state over 0.1 eV lower (3% of a mean formation energy) in 6 of them, by at most 0.8 eV. The larger ones among them had had about 50 to 65 starts on PET-MAD, where later ones have 112."], "first_starts_that_became_something_else_on_PET-MAD": {"SiClCH2CHCH2* + Cl*": 2, "[Cl][Si]12([Cl])[CH2][CH]1[CH2]2*": 1, "SiCl2CH2CCH2* + H*": 1}, "formation_energy_eV": {"reaction": "3 CH4(g) + SiH4(g) + 2 HCl(g) → SiCl2CH2CHCH2* + 6.5 H2(g)", "rev-vdW-DF2": -0.24, "r²SCAN+rVV10": -0.34, "optB88-vdW": -0.14, "RPBE": 1.73, "range": "2.07 eV, 338% of their mean size (0.20 eV without RPBE)", "signs": "differ, but only by RPBE's"}, "in_rev-vdW-DF2": {"bonded": "C to 1 Co and 1 Si (×2); Si to 1 Co and 2 Si", "bonds_to_the_slab_Å": {"C1–Co(s)": [2.08], "C1–Si(s)": [2.19], "C4–Co(s)": [2.16], "C4–Si(s)": [2.18], "Si9–Co(s)": [2.29], "Si9–Si(s)": [2.79, 2.89]}, "own_bonds_Å": {"C1–C4": 1.5, "C4–C6": 1.52, "C6–Si9": 1.91, "Si9–Cl10": 2.11, "Si9–Cl11": 2.12}, "bader_charge_e": -0.66, "bader_charges_e": {"C1": -0.39, "C4": -0.35, "C6": -0.62, "Si9": 1.97, "Cl10": -0.74, "Cl11": -0.75}, "work_function_eV": {"clean": 5.15, "with_it": 4.95}, "d_band_centre_of_the_bonded_atoms_when_clean_eV": -1.26, "largest_move_of_a_slab_atom_Å": 0.35, "wavenumbers_cm-1": "39 71 82 121 124 170 181 225 263 302 356 357 445 455 490 672 680 726 864 950 1010 1019 1102 1116 1169 1289 1370 1380 2880 2892 2925 2976 3020", "poses_and_their_eV_above_it_on_the_structures_mesh": [["C to 1 Co and 1 Si (×2); Si to 1 Co and 2 Si", 0.0], ["C to 1 Co and 1 Si; C to 1 Si; Si to 1 Co and 1 Si", 0.06], ["C to 1 Co and 1 Si; C to 1 Si; Si to 1 Co and 1 Si; Cl to 1 Si", 0.17]], "structure_Å": "C1 0.00 0.00 1.60; H2 -1.01 -0.15 2.01; H3 0.47 0.87 2.10; C4 0.93 -1.17 1.62; H5 1.93 -0.82 1.93; C6 0.57 -2.46 2.36; H7 0.67 -2.32 3.45; H8 -0.46 -2.77 2.15; Si9 1.77 -3.85 1.82; Cl10 1.17 -5.54 2.92; Cl11 3.54 -3.27 2.83; Co(s) 0.10 -0.78 -0.33; Si(s) 0.05 1.49 0.00; Si(s) 2.06 -1.85 -0.11; Co(s) 1.96 -4.04 -0.46; Si(s) 0.03 -5.21 -0.04"}, "run_times": ["a search for a fragment's poses with the learned potential PET-MAD (119 atoms): 440 s on 16 vCPUs (AMD EPYC).", "relaxations with a learned potential, and not DFT (119 atoms): 26 s on one shared H100.", "rev-vdW-DF2 relaxation of a slab, 6 runs (108 to 119 atoms): 32 to 148 s each on 16 vCPUs (AMD EPYC).", "rev-vdW-DF2 single point on a slab, with a search for lower electronic states, 4 runs (108 to 119 atoms): 19 to 348 s each on 16 vCPUs (AMD EPYC).", "r²SCAN+rVV10 single point on a slab, with a search for lower electronic states, 2 runs (108 to 119 atoms): 115 to 190 s each on 16 vCPUs (AMD EPYC).", "optB88-vdW single point on a slab, with a search for lower electronic states, 2 runs (108 to 119 atoms): 45 to 49 s each on 16 vCPUs (AMD EPYC).", "RPBE single point on a slab, with a search for lower electronic states, 2 runs (108 to 119 atoms): 34 to 42 s each on 16 vCPUs (AMD EPYC).", "rev-vdW-DF2 force constants of an adsorbate by finite differences in the DFT code, 2 runs (119 atoms): 332 to 572 s each on 16 vCPUs (AMD EPYC)."]}